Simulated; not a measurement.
{"formula": "C10H16CoO10", "space_group": "P-1", "property": "electric field gradients and quadrupole couplings", "method": {"name": "r²SCAN+U+rVV10 (U = 2.3 eV on Co)", "program": "dft", "known_error": "In our tests on 74 crystals, none a known magnet or with a U, 83 quadrupole couplings lay typically 10% from the measured ones, but small ones can be far off, and in four salts with nearly degenerate d orbitals Fe's Mössbauer splittings were mostly 1.6 to 3 times too large."}, "notes": ["The gradients are for atoms at rest. Vzz is the tensor's principal value of largest size. A coupling is the size of eQVzz/h, for the isotope's tabulated quadrupole moment Q (Stone, IAEA, INDC(NDS)-0833, 2021). A site's number counts its element's sites in the structure's order.", "The gradients are those of the magnetic state, whose order, uneven filling of the orbitals or slight distortion can give a site a gradient or an asymmetry that the structure's symmetry forbids. Where it makes a site's atoms differ, the largest is given. An NQR line leaves out the hyperfine field of that order, which would split it.", "Our tests had no ²H. Where water or a CH₃, NH₃ or NH₄ group turns, a measured coupling is an average, and can be far smaller.", "The remaining notes are on the crystal's structure and ground state.", "In our tests on oxides, the gap in r²SCAN with a U missed measured ones by 0.5 eV on average, and was about as often too wide as too narrow.", "r²SCAN+U+rVV10 can choose the wrong magnetic order, or give one to a crystal that really has none."], "caution": "Some of these results are doubtful; see the notes after them.", "values": {"sites": {"Co": {"Vzz_1e21_V_per_m2": 10.8, "asymmetry": 0.49, "Vzz_axis": "at 63° to its shortest bond (to O)", "isotope": "59Co", "quadrupole_coupling_size_MHz": 109, "highest_NQR_line_MHz": 22.8}, "H1": {"Vzz_1e21_V_per_m2": 2.8, "asymmetry": 0.08, "isotope": "2H", "quadrupole_coupling_size_MHz": 0.193, "highest_NQR_line_MHz": 0.149}, "H2": {"Vzz_1e21_V_per_m2": 3.52, "asymmetry": 0.1, "isotope": "2H", "quadrupole_coupling_size_MHz": 0.243, "highest_NQR_line_MHz": 0.189}, "H3": {"Vzz_1e21_V_per_m2": 3.06, "asymmetry": 0.1, "isotope": "2H", "quadrupole_coupling_size_MHz": 0.212, "highest_NQR_line_MHz": 0.164}, "H4": {"Vzz_1e21_V_per_m2": 2.61, "asymmetry": 0.07, "isotope": "2H", "quadrupole_coupling_size_MHz": 0.18, "highest_NQR_line_MHz": 0.139}, "H5": {"Vzz_1e21_V_per_m2": 2.99, "asymmetry": 0.09, "isotope": "2H", "quadrupole_coupling_size_MHz": 0.206, "highest_NQR_line_MHz": 0.159}, "H6": {"Vzz_1e21_V_per_m2": 3.43, "asymmetry": 0.11, "isotope": "2H", "quadrupole_coupling_size_MHz": 0.237, "highest_NQR_line_MHz": 0.184}, "H7": {"Vzz_1e21_V_per_m2": 3.67, "asymmetry": 0.07, "isotope": "2H", "quadrupole_coupling_size_MHz": 0.253, "highest_NQR_line_MHz": 0.195}, "H8": {"Vzz_1e21_V_per_m2": 2.6, "asymmetry": 0.06, "isotope": "2H", "quadrupole_coupling_size_MHz": 0.179, "highest_NQR_line_MHz": 0.138}, "C1": {"Vzz_1e21_V_per_m2": 2.21, "asymmetry": 0.12}, "C2": {"Vzz_1e21_V_per_m2": 1.95, "asymmetry": 0.2}, "C3": {"Vzz_1e21_V_per_m2": 3.86, "asymmetry": 0.36}, "C4": {"Vzz_1e21_V_per_m2": -3.29, "asymmetry": 0.41}, "C5": {"Vzz_1e21_V_per_m2": 4.07, "asymmetry": 0.12}, "O1": {"Vzz_1e21_V_per_m2": -11.9, "asymmetry": 0.72, "isotope": "17O", "quadrupole_coupling_size_MHz": 7.36, "highest_NQR_line_MHz": 2.04}, "O2": {"Vzz_1e21_V_per_m2": -12.7, "asymmetry": 0.79, "isotope": "17O", "quadrupole_coupling_size_MHz": 7.89, "highest_NQR_line_MHz": 2.16}, "O3": {"Vzz_1e21_V_per_m2": -11.1, "asymmetry": 0.8, "isotope": "17O", "quadrupole_coupling_size_MHz": 6.9, "highest_NQR_line_MHz": 1.89}, "O4": {"Vzz_1e21_V_per_m2": -11.8, "asymmetry": 0.91, "isotope": "17O", "quadrupole_coupling_size_MHz": 7.31, "highest_NQR_line_MHz": 1.96}, "O5": {"Vzz_1e21_V_per_m2": 17.6, "asymmetry": 0.81, "isotope": "17O", "quadrupole_coupling_size_MHz": 10.9, "highest_NQR_line_MHz": 2.98}}}, "structure": {"cell": {"a": 4.816, "b": 5.573, "c": 11.721, "alpha": 93.82, "beta": 93.57, "gamma": 95.48}, "sites": [["Co", "1a", 0, 0, 0], ["H", "2i", 0.0329, 0.7011, 0.6459], ["H", "2i", 0.1594, 0.6915, 0.842], ["H", "2i", 0.2137, 0.366, 0.9232], ["H", "2i", 0.2794, 0.7268, 0.3897], ["H", "2i", 0.3344, 0.3673, 0.5108], ["H", "2i", 0.3951, 0.916, 0.849], ["H", "2i", 0.4528, 0.2943, 0.0132], ["H", "2i", 0.4963, 0.5691, 0.2988], ["C", "2i", 0.018, 0.8324, 0.5819], ["C", "2i", 0.1903, 0.2054, 0.5066], ["C", "2i", 0.1875, 0.7521, 0.2109], ["C", "2i", 0.2096, 0.0376, 0.5893], ["C", "2i", 0.3945, 0.7362, 0.3122], ["O", "2i", 0.0301, 0.3926, 0.7954], ["O", "2i", 0.2628, 0.8206, 0.8926], ["O", "2i", 0.2489, 0.9081, 0.1408], ["O", "2i", 0.2556, 0.3192, 1.0019], ["O", "2i", 0.4059, 0.0589, 0.6792]], "relaxed_in": "r²SCAN+U+rVV10 (U = 2.3 eV on Co)", "starting_structure": "a measured one from the Crystallography Open Database"}, "ground_state": {"method": "r²SCAN+U+rVV10", "program": "dft", "energy_above_hull_meV_per_atom": 147, "magnetic_order": "ferromagnetic", "kind_of_order_is_decided_in_this_method": false}, "notes_on_the_results": {"notes": ["By Löwdin's projections, Co's d orbitals hold 7.21 electrons, and dxy + dx²−y² − (dxz + dyz)/2 − dz² is +0.40, with z along the axis of Vzz. These counts move charge from anions to cations, so they compare only between sites with like neighbours, and to about 0.03 electron. A positive imbalance makes Vzz more positive, but uneven p orbitals, which aren't counted, often outweigh it.", "Where the asymmetry is near 1, Vzz's sign and axis say little.", "The remaining notes are on the crystal's structure and ground state.", "Its volume ends 6% smaller than in the measured structure from which it began. The calculation leaves out thermal and zero-point expansion.", "The lowest calculated mixture of competing phases rests on the fitted energy of Co, with which that metal's compounds are usually off by 0.1 eV for each of its atoms, and seldom by over 0.3. Alloys and other metal-rich compounds of Co are left out in r²SCAN+U+rVV10, and one of them might lower the mixture.", "The magnetic order is undecided, since the lowest states are too close to rank with confidence.", "The electrons with a U may settle in several states, and this is the lowest that a search found in this cell."]}, "run_times": {"this_property": ["r²SCAN+U+rVV10 single point with electric field gradients (37 atoms, 144 k-points, spin-polarised): 83 s on 16 vCPUs (AMD EPYC).", "r²SCAN+U+rVV10 single point (37 atoms, 144 k-points, spin-polarised): 98 s on 16 vCPUs (AMD EPYC).", "Together these used 48 vCPU-minutes."]}}